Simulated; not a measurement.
{"formula": "CuTiPS5", "space_group": "P-1", "property": "one free layer's structure and bands, and the energy to peel it off the crystal", "method": {"name": "r²SCAN+rVV10, with HSE06 for the gap that is marked so", "program": "dft", "known_error": "In our tests its exfoliation energies lay within the wide scatter of measurements for three crystals and 35% under the one measurement for a fourth, the gaps of 11 monolayers were on average a fifth narrower than tunnelling spectra give on a substrate (which itself narrows them), and the ionisation energies of three dichalcogenides were within 0.15 eV of the usual values on a substrate, so that with the narrow gaps their affinities came out 0.4 to 0.6 eV too large, while wide-gap BN's ionisation energy was 1.5 eV too small. Those tests were all without HSE06."}, "notes": ["The layer's values leave out spin–orbit coupling.", "The shortest contact between the crystal's layers is S–S.", "The layer was relaxed with about 14 Å of vacuum between its images, keeping its symmetry, and wasn't tested for distortions or unstable vibrations. Its cell is converged to about 0.3% by its stress, with any steps made between relaxations in fixed cells.", "The space group and the ground state are the bulk crystal's, as are the sizes of the errors in the later notes, though their warnings about the method hold for the layer too.", "The remaining notes are on the crystal's structure and ground state.", "r²SCAN+rVV10 puts Cu's and Ag's filled d levels too high, so such a compound's gap is typically 0.6 to 1.1 eV too narrow, and can close."], "caution": "Some of these results are doubtful; see the notes after them.", "values": {"exfoliation_energy_meV_per_Å2": 15.6, "exfoliation_energy_meV_per_atom": 50, "layer_band_gap_eV": 0.78, "layer_gap_is_direct": true, "layer_valence_top_at": "Γ", "layer_conduction_bottom_at": "Γ", "layer_band_gap_hse06_eV": 1.44, "layer_ionisation_energy_eV": 6.01, "layer_electron_affinity_eV": 5.24, "layer_magnetic_order": "none", "layer_thickness_between_outermost_nuclei_Å": 5.49, "layer_strain_when_freed_percent": {"least": -0.3, "greatest": 0.0}, "layer_spacing_in_the_crystal_Å": 6.53, "shortest_contact_between_layers_Å": 3.47}, "structure": {"free_layer": {"layer_group_in_its_standard_setting": "p2/m11", "cell": {"a": 6.963, "b": 14.592, "gamma": 90.0}, "columns": ["element", "x", "y", "height_Å"], "atoms": [["Cu", 0.5, 0.3815, -1.554], ["Cu", 0.0, 0.1472, -1.056], ["Cu", 0.0, 0.8528, 1.056], ["Cu", 0.5, 0.6185, 1.554], ["Ti", 0.2267, 0.0, 0.0], ["Ti", 0.2712, 0.5, 0.0], ["Ti", 0.7288, 0.5, 0.0], ["Ti", 0.7733, 0.0, 0.0], ["P", 0.0, 0.3753, -1.889], ["P", 0.5, 0.1608, -1.018], ["P", 0.5, 0.8391, 1.018], ["P", 0.0, 0.6247, 1.889], ["S", 0.0, 0.2536, -2.747], ["S", 0.5, 0.2439, -2.556], ["S", 0.2331, 0.4601, -2.369], ["S", 0.7669, 0.4601, -2.369], ["S", 0.0, 0.9982, -1.726], ["S", 0.5, 0.027, -1.682], ["S", 0.5, 0.6077, -0.694], ["S", 0.2674, 0.8342, -0.306], ["S", 0.7326, 0.8342, -0.306], ["S", 0.0, 0.6194, -0.185], ["S", 0.0, 0.3806, 0.185], ["S", 0.2674, 0.1658, 0.306], ["S", 0.7326, 0.1658, 0.306], ["S", 0.5, 0.3923, 0.694], ["S", 0.5, 0.973, 1.682], ["S", 0.0, 0.0018, 1.726], ["S", 0.2331, 0.54, 2.369], ["S", 0.7669, 0.54, 2.369], ["S", 0.5, 0.7561, 2.556], ["S", 0.0, 0.7463, 2.747]], "relaxed_in": "r²SCAN+rVV10"}, "bulk_crystal": {"cell": {"a": 6.962, "b": 6.861, "c": 14.636, "alpha": 78.11, "beta": 89.94, "gamma": 76.73}, "sites": [["Cu", "2i", 0.0364, 0.3402, 0.3684], ["Cu", "2i", 0.4458, 0.7389, 0.8579], ["Ti", "2i", 0.2268, 0.4994, 0.4999], ["Ti", "2i", 0.2714, 0.5018, 0], ["P", "2i", 0.0648, 0.2145, 0.1527], ["P", "2i", 0.4638, 0.656, 0.6451], ["S", "2i", 0.0073, 0.4676, 0.884], ["S", "2i", 0.0594, 0.2358, 0.5265], ["S", "2i", 0.0939, 0.0833, 0.2867], ["S", "2i", 0.1505, 0.8641, 0.9231], ["S", "2i", 0.2581, 0.5463, 0.33], ["S", "2i", 0.2782, 0.4518, 0.6703], ["S", "2i", 0.3152, 0.1398, 0.0753], ["S", "2i", 0.4121, 0.8914, 0.706], ["S", "2i", 0.4399, 0.7582, 0.5017], ["S", "2i", 0.4767, 0.6053, 0.0976]], "relaxed_in": "r²SCAN+rVV10", "starting_structure": "a calculated one from the Open Quantum Materials Database"}}, "ground_state": {"method": "r²SCAN+rVV10", "program": "dft", "energy_above_hull_meV_per_atom": 0, "magnetic_order": "none"}, "notes_on_the_results": {"notes": ["Where the edges lie is less sure than the gap, since other valleys may come close.", "In HSE06, by the DFT code, at the same positions and without spin–orbit coupling, the layer's gap is 1.44 eV, direct or nearly so. The crystal's gap in HSE06 is 1.40 eV."]}, "run_times": {"this_property": ["r²SCAN+rVV10 single point, 9 runs (32 atoms): from 22 s (15 k-points, cell with vacuum) to 41 s (90 k-points) on 16 vCPUs (AMD EPYC), summing to 4.7 min.", "r²SCAN+rVV10 relaxation in a fixed cell, 5 runs (32 atoms, 15 k-points, cell with vacuum): from 33 s to 47 s (both of those: 5 steps) on 16 vCPUs (AMD EPYC), summing to 3.4 min.", "r²SCAN+rVV10 single point with band energies, 2 runs (32 atoms, 15 k-points, cell with vacuum): 29 s (bands at 10 k-points) and 64 s (bands at 45 k-points) on 16 vCPUs (AMD EPYC).", "HSE06 single point with band energies, 2 runs (32 atoms): 42 s (18 k-points, bands at 3 k-points) and 47 s (4 k-points, bands at 1 k-point, cell with vacuum) on 32 vCPUs (AMD EPYC).", "Together these used 3.4 vCPU-hours."]}}